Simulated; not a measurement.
{"formula": "Cs2TiSnO4", "space_group": "Pmmn", "property": "Bader charges", "method": {"name": "r²SCAN, with Bader's analysis of the density", "program": "our DFT code", "known_error": "In our tests on over 100 crystals, our DFT code's and VASP's mean charges of an element differed by 0.01 e in the median, and by about 0.3 e at most, in perchlorates, where our DFT code's match a calculation with all the electrons."}, "notes": ["A Bader charge is not an oxidation state: in a salt it's usually smaller, and in an alloy it also counts how the atoms share the space.", "Our own script averages the atoms' charges, and gives any maximum of the density on a bond between two like atoms of a non-metal or metalloid to those atoms.", "The values leave out spin–orbit coupling.", "The remaining notes are on the crystal's structure and ground state.", "In a wide-gap oxide of Ti, V, Nb, Ta, Mo or W, the gap in r²SCAN is typically 0 to 15% below the measured edge of absorption, by our tests."], "values": {"mean_charges_e": {"Cs": 0.82, "Ti": 2.18, "Sn": 1.36, "O": -1.3}, "mean_basin_volumes_Å3": {"Cs": 34.0, "Ti": 8.4, "Sn": 24.7, "O": 17.5}}, "structure": {"origin_choice": 2, "cell": {"a": 6.148, "b": 8, "c": 6.963}, "sites": [["Cs", "4e", 0.25, 0.512, 0.2079], ["Ti", "2a", 0.25, 0.25, 0.6227], ["Sn", "2b", 0.25, 0.75, 0.7224], ["O", "4e", 0.25, 0.0621, 0.7616], ["O", "4f", 0.5021, 0.25, 0.4731]], "relaxed_in": "r²SCAN", "starting_structure": "a calculated one from the Alexandria database"}, "ground_state": {"method": "r²SCAN", "program": "our DFT code", "energy_above_hull_meV_per_atom": 59, "magnetic_order": "none"}, "run_times": {"this_property": ["Our DFT code, r²SCAN single point with Bader charges (16 atoms, 120 k-points): 14 s on 4 vCPUs (AMD EPYC)."]}}